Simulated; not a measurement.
{"formula": "Na2LaInF8", "space_group": "Pmmm", "property": "refractive index and optical absorption", "method": {"name": "r²SCAN by independent particles, moved to HSE06's gap, without excitons, local fields, phonons or spin–orbit coupling", "program": "dft", "known_error": "In our tests on 54 crystals with direct gaps over 1.2 eV, it missed the refractive index measured below the gap by 3% on average, while Abbe numbers were about a quarter too high, and absorption near the edge was often only half the measured."}, "notes": ["r²SCAN misplaces the f levels of La, so the transitions from or to them are unreliable.", "The onsets rest on HSE06's gap, which is too narrow in such halides, and leave out excitons, which lower a real edge and so take back part of that error. In our tests on five, that gap lay from 1.5 eV under the measured edge of absorption to 0.3 above it.", "The remaining notes are on the crystal's structure and ground state.", "The gap of a halide in r²SCAN is typically 25 to 35% too narrow, by our tests."], "structure": {"cell": {"a": 3.855, "b": 5.492, "c": 7.65}, "sites": [["Na", "2q", 0, 0, 0.271], ["La", "1f", 0.5, 0.5, 0], ["In", "1h", 0.5, 0.5, 0.5], ["F", "2m", 0, 0.2469, 0], ["F", "2n", 0, 0.2801, 0.5], ["F", "4v", 0.5, 0.2662, 0.2709]], "relaxed_in": "r²SCAN", "starting_structure": "a calculated one from the Alexandria database"}, "values": {"refractive_index_at_long_wavelengths": 1.49, "electronic_permittivity": 2.22, "refractive_index_at_589_nm": 1.5, "refractive_index_at_589_nm_by_polarisation": {"along a": 1.51, "along b": 1.49, "along c": 1.5}, "birefringence_at_long_wavelengths": 0.017, "birefringence_at_589_nm": 0.018, "abbe_number": 79, "onset_of_direct_absorption_at_1_per_μm_eV": 7.12, "onset_above_band_gap_eV": 0.37, "onset_of_direct_absorption_at_10_per_μm_eV": 7.68, "direct_absorption_at_589_nm_per_μm": 0, "efficiency_of_an_ideal_solar_cell_0.5_μm_thick_by_direct_absorption_percent": 0.0}, "ground_state": {"method": "r²SCAN", "program": "dft", "energy_above_hull_meV_per_atom": 44, "magnetic_order": "none"}, "notes_on_the_results": {"notes": ["Every transition is moved up by 1.39 eV, which makes the least direct gap 6.82 eV, as in HSE06. The band gap in HSE06 is 6.75 eV, and without phonons nothing is absorbed between the two.", "The transition across r²SCAN's least direct gap, at Γ, is weak: its Kane energy 2|p|²/m is 0.25 eV, as a mean over polarisations (0.00 along a, 0.76 along b and 0.00 along c). The first transition at that point whose mean Kane energy is 1 eV or more lies 0.63 eV higher.", "Direct absorption that is under 1 per μm, but can still matter in a thick piece, begins at the least direct gap of 6.82 eV.", "Some polarisation reaches 1 per μm at 6.88 eV, and at 7.52 eV all of them do, a spread of 0.64 eV. By axis, it is first reached at 7.52 eV along a, 6.88 eV along b and 7.44 eV along c.", "Up to 14 eV, the mean ε₂, smoothed by 0.1 eV, has peaks of 1.1 at 8.2 eV, 2.1 at 12.6 eV and 2.2 at 13.3 eV."]}, "run_times": {"this_property": ["HSE06 single point (12 atoms, 32 k-points): 14 s on 16 vCPUs (Intel Xeon).", "r²SCAN single point with independent-particle optics (12 atoms, 108 k-points, 97 bands, k·p interpolation between the k-points): 78 s on 4 vCPUs (Intel Xeon).", "r²SCAN single point with independent-particle optics (12 atoms, 108 k-points, 1 k-point for the optics, 35 empty bands): 27 s on 4 vCPUs (Intel Xeon).", "Together these used 11 vCPU-minutes."]}}